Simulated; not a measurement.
{"formula": "Ag2CuO2", "space_group": "Immm", "property": "plasma frequency and Fermi velocity", "method": {"name": "r²SCAN+U (U = 3 eV on Cu)", "program": "The DFT code and BoltzTraP2 26.3.1", "known_error": "In our tests on 28 metals, its plasma frequencies missed the measured ones by 13% in the median and were mostly too high, most of all in the magnets Fe and FeSn, at 1.7 and 2.6 times the measured."}, "notes": ["BoltzTraP2 interpolated the bands from 3422 irreducible k-points. The sums over the Fermi surface are at 300 K, without spin–orbit coupling. The plasma frequency is Drude's, unscreened. All electrons are taken to have one mean free path λ, which isn't calculated. Correlations that make electrons heavier are left out.", "These figures depend on the U, and this method can leave a real Mott insulator metallic.", "These are the figures of the magnetic order that is given, and can change much with that order.", "The remaining notes are on the crystal's structure and ground state.", "r²SCAN+U can choose the wrong magnetic order, or give one to a crystal that really has none."], "caution": "Some of these results are doubtful; see the notes after them.", "structure": {"cell": {"a": 2.919, "b": 4.425, "c": 10.011}, "sites": [["Ag", "4i", 0, 0, 0.3518], ["Cu", "2a", 0, 0, 0], ["O", "4j", 0.5, 0, 0.1315]], "relaxed_in": "r²SCAN+U (U = 3 eV on Cu)", "starting_structure": "a calculated one from the Materials Project"}, "values": {"plasma_frequency_eV": 1.32, "rms_fermi_velocity_1e5_m_per_s": 2.54, "resistivity_times_mean_free_path_1e-16_ohm_m2": 90.7, "lowest_plasma_frequency_eV": 0.9, "highest_plasma_frequency_eV": 1.8, "resistivity_times_mean_free_path_along_best_axis_1e-16_ohm_m2": 55.1, "resistivity_times_mean_free_path_along_worst_axis_1e-16_ohm_m2": 209}, "ground_state": {"method": "r²SCAN+U", "program": "dft", "energy_above_hull_meV_per_atom": 49, "magnetic_order": "antiferromagnetic"}, "notes_on_the_results": {"notes": ["The plasma frequency is 1.80 eV along b, 1.07 along a and 0.90 along c, with a root mean square of 1.32. On their own k-mesh, these sums have 0.13 states per eV and atom at the Fermi level.", "The resistivity times λ is 55.1 × 10⁻¹⁶ Ω m² along b, 98.5 along a and 209 along c, with a harmonic mean of 90.7.", "In this method it has few carriers, whose number rests on a slight overlap of the bands, so these figures are only rough.", "The remaining notes are on the crystal's structure and ground state.", "The crystal comes out as a metal with its U, which suits insulators: a U favours moments, and an order of charges or orbitals that would open a gap can be missed."]}, "run_times": {"this_property": ["r²SCAN+U single point with band energies, 24 runs (20 atoms, 480 k-points, spin-polarised): from 99 s (bands at 311 k-points) to 5.2 min (bands at 217 k-points) on 16 vCPUs, summing to 75 min.", "BoltzTraP2, band interpolation and Boltzmann transport, 3 runs (20 atoms, 10 bands): from 5 s (434 irreducible k-points) to 8 s (1,145 irreducible k-points) on 4 vCPUs, summing to 19 s.", "BoltzTraP2, band interpolation and Boltzmann transport (20 atoms, 10 bands, 3,422 irreducible k-points): 21 s on 32 vCPUs (AMD EPYC).", "Together these used 20 vCPU-hours."]}}